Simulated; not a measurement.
{"formula": "(NH3OH)3PO4", "space_group": "R3c", "property": "refractive index and optical absorption", "method": {"name": "r²SCAN+rVV10 by independent particles, moved to HSE06's gap, without excitons, local fields, phonons or spin–orbit coupling", "program": "dft", "known_error": "In our tests on three crystals of molecules or rare-gas atoms the refractive index was 6 to 9% too high, partly because their relaxed cells are denser than the measured ones."}, "notes": ["The onsets rest on HSE06's gap, which is too narrow in such crystals, and leave out excitons, which lower a real edge and so take back much of that error, or reverse it. In our two tests, that gap lay 0.3 and 0.4 eV above the measured edge of absorption.", "The remaining notes are on the crystal's structure and ground state.", "In a crystal of molecules, the gap in r²SCAN+rVV10 was typically 35 to 45% narrower than by G₀W₀ in our tests."], "values": {"refractive_index_at_long_wavelengths": 1.56, "electronic_permittivity": 2.42, "refractive_index_at_589_nm": 1.57, "refractive_index_at_589_nm_by_polarisation": {"across c": 1.57, "along c": 1.55}, "birefringence_at_long_wavelengths": 0.021, "birefringence_at_589_nm": 0.022, "abbe_number": 82, "onset_of_direct_absorption_at_1_per_μm_eV": 7.51, "onset_above_band_gap_eV": 0.35, "onset_of_direct_absorption_at_10_per_μm_eV": 8.68, "direct_absorption_at_589_nm_per_μm": 0, "efficiency_of_an_ideal_solar_cell_0.5_μm_thick_by_direct_absorption_percent": 0.0}, "structure": {"cell": {"a": 10.578, "c": 10.915}, "sites": [["N", "18b", 0.0668, 0.5188, 0], ["H", "18b", 0.0555, 0.2643, 0.4057], ["H", "18b", 0.0619, 0.1705, 0.2818], ["H", "18b", 0.1464, 0.4575, 0.6064], ["H", "18b", 0.1542, 0.3612, 0.2798], ["P", "6a", 0, 0, 0.0766], ["O", "6a", 0, 0, 0.2181], ["O", "18b", 0.0267, 0.2735, 0.8795], ["O", "18b", 0.1578, 0.0637, 0.5286]], "relaxed_in": "r²SCAN+rVV10", "starting_structure": "a calculated one from the Materials Cloud three-dimensional crystals database, as copied in the data set Massive Atomic Diversity"}, "ground_state": {"method": "r²SCAN+rVV10", "program": "dft", "energy_above_hull_meV_per_atom": 241, "magnetic_order": "none"}, "notes_on_the_results": {"notes": ["Every transition is moved up by 1.36 eV, which makes the least direct gap 7.25 eV, as in HSE06. The band gap in HSE06 is 7.16 eV, and without phonons nothing is absorbed between the two.", "The transition across r²SCAN+rVV10's least direct gap, at Γ, is forbidden or nearly so: its Kane energy 2|p|²/m is under 0.01 eV. The first transition at that point whose mean Kane energy is 1 eV or more lies 1.82 eV higher.", "The polarisations' onsets lie close together: their spread, from where one reaches 1 per μm to where all do, is 0.06 eV.", "Up to 14 eV, the mean ε₂, smoothed by 0.1 eV, has peaks of 1.7 at 9.3 eV, 2.2 at 11.7 eV and 2.6 at 12.7 eV."]}, "run_times": {"this_property": ["HSE06 single point with band energies (46 atoms, 3×3×3 k-mesh, bands at 3 k-points): 67 s on 16 vCPUs (Intel Xeon).", "r²SCAN+rVV10 single point with independent-particle optics (46 atoms, 54 k-points, 176 bands, k·p interpolation between the k-points): 18 s on 16 vCPUs (AMD EPYC).", "r²SCAN+rVV10 single point with independent-particle optics (46 atoms, 54 k-points, 1 k-point for the optics, 73 empty bands): 18 s on 16 vCPUs (Intel Xeon).", "Together these used 27 vCPU-minutes."]}}